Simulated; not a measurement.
{"formula": "Zr5Rh4Pd", "space_group": "P4/mmm", "property": "plasma frequency and Fermi velocity", "method": {"name": "r²SCAN", "program": "The DFT code and BoltzTraP2 26.3.1", "known_error": "In our tests on 28 metals, its plasma frequencies missed the measured ones by 13% in the median and were mostly too high, most of all in the magnets Fe and FeSn, at 1.7 and 2.6 times the measured."}, "notes": ["BoltzTraP2 interpolated the bands from 1890 irreducible k-points. The sums over the Fermi surface are at 300 K, without spin–orbit coupling. The plasma frequency is Drude's, unscreened. All electrons are taken to have one mean free path λ, which isn't calculated. Correlations that make electrons heavier are left out."], "values": {"plasma_frequency_eV": 5.62, "rms_fermi_velocity_1e5_m_per_s": 5.12, "resistivity_times_mean_free_path_1e-16_ohm_m2": 8.26, "lowest_plasma_frequency_eV": 3.79, "highest_plasma_frequency_eV": 6.34, "resistivity_times_mean_free_path_along_best_axis_1e-16_ohm_m2": 6.57, "resistivity_times_mean_free_path_along_worst_axis_1e-16_ohm_m2": 16.9}, "structure": {"cell": {"a": 3.283, "c": 16.562}, "sites": [["Zr", "1a", 0, 0, 0], ["Zr", "2g", 0, 0, 0.1972], ["Zr", "2g", 0, 0, 0.3946], ["Rh", "2h", 0.5, 0.5, 0.0974], ["Rh", "2h", 0.5, 0.5, 0.2938], ["Pd", "1d", 0.5, 0.5, 0.5]], "relaxed_in": "r²SCAN", "starting_structure": "a calculated one from the Alexandria database"}, "ground_state": {"method": "r²SCAN", "program": "dft", "energy_above_hull_meV_per_atom": 77, "magnetic_order": "none"}, "notes_on_the_results": {"notes": ["The plasma frequency is 6.34 eV in the ab plane and 3.79 along c, with a root mean square of 5.62. On their own k-mesh, these sums have 0.82 states per eV and atom at the Fermi level.", "The resistivity times λ is 6.57 × 10⁻¹⁶ Ω m² in the ab plane and 16.9 along c, with a harmonic mean of 8.26."]}, "run_times": {"this_property": ["r²SCAN single point with band energies (10 atoms, 288 k-points, bands at 56 k-points): 33 s on 4 vCPUs (Intel Xeon).", "r²SCAN single point with band energies, 9 runs (10 atoms, 288 k-points): from 12 s (bands at 128 k-points) to 31 s (bands at 945 k-points) on 16 vCPUs (AMD EPYC), summing to 3.1 min.", "BoltzTraP2, band interpolation and Boltzmann transport, 5 runs (10 atoms): from 4 s (9 bands, 56 irreducible k-points) to 28 s (10 bands, 1,890 irreducible k-points) on 4 vCPUs (AMD EPYC), summing to 55 s.", "Together these used 55 vCPU-minutes."]}}